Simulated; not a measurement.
{"formula": "Al4Cr2O9", "space_group": "P-3c1", "property": "band gap", "method": {"name": "HSE06, without phonons or spin–orbit coupling", "program": "dft", "known_error": "In our tests on 44 magnetic insulators of 3d metals, HSE06 missed the measured gap, mostly an edge of absorption, by 0.7 eV on average, and was usually too wide."}, "notes": ["Whether the gap is direct is judged in the zone of the magnetic cell, which is twice as large as the crystal's primitive cell and folds its bands.", "Excitations within a partly filled d shell can absorb light far below this gap.", "The remaining notes are on the crystal's structure and ground state.", "r²SCAN+U can choose the wrong magnetic order, or give one to a crystal that really has none."], "values": {"band_gap_eV": 5.39, "gap_type": "indirect", "least_direct_gap_eV": 5.43, "sizes_of_the_largest_moments_within_atomic_spheres_μB": {"Cr": 2.43}}, "structure": {"cell": {"a": 4.843, "c": 13.16}, "sites": [["Al", "4d", "1/3", "2/3", 0.019], ["Al", "4d", "1/3", "2/3", 0.3176], ["Cr", "4c", 0, 0, 0.1505], ["O", "6f", 0.3191, 0, 0.25], ["O", "12g", 0.0279, 0.3724, 0.9179]], "relaxed_in": "r²SCAN+U (U = 1 eV on Cr)", "starting_structure": "a calculated one from the Alexandria database"}, "ground_state": {"method": "r²SCAN+U", "program": "dft", "energy_above_hull_meV_per_atom": 16, "band_gap_eV": 3.87, "magnetic_order": "antiferromagnetic"}, "run_times": {"this_property": ["HSE06 single point with band energies (60 atoms, 12 k-points, bands at 11 k-points, spin-polarised): 1.7 min on 32 vCPUs (AMD EPYC)."]}}